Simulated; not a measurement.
{"title": "Selective deposition: the packing of a layer of aniline on Ru(0001), with a quarter layer of O in hcp hollows (2×2)", "series": [{"series": "Selective deposition: a layer of aniline on each surface", "what_changes": "the surface"}, {"series": "Selective deposition: a layer of each inhibitor on Ru(0001), with a quarter layer of O in hcp hollows (2×2)", "what_changes": "the inhibitor"}], "layer": "a layer of C₆H₆N from aniline, held by N–Ru and C–Ru bonds", "equation": "aniline → C₆H₆N* + ½ H₂", "notation": "A star marks what is bound to the surface.", "method": {"slab": "The slab was cut from the bulk crystal, with 4 atomic layers. The lowest 2 are held at the bulk's places. Its pattern was then repeated in a wider cell. For this record DFT relaxed all but the 56 held atoms of the slab's 119 (Ru₁₁₂O₇), in a periodic cell of 14.27 by 14.27 Å at 120° (1.76 nm²) that is 27.5 Å high.", "dft": "Plane-wave PAW DFT, with a cutoff of 540 eV (around which the plane waves fade out), a 2×2 mesh of k-points shifted from Γ by 0.5 and 0.5 of a step, Gaussian smearing of 0.2 eV and a dipole correction. Each gas is one molecule in a box, at the same cutoff. Structures were converged on r²SCAN+rVV10's own forces, nearly always to 0.04 eV/Å, and to 0.1 unless a doubt says otherwise, by our optimiser, in which a learned potential only chooses the next point. Each energy is then a single point with a search for lower electronic states, magnetic ones included. The values in optB88-vdW, rev-vdW-DF2 and RPBE are such single points on r²SCAN+rVV10's structures, and not those methods' own minima or saddles. RPBE has no dispersion term, so can put a state that dispersion binds, as it does a large adsorbed molecule, far too high.", "form": "Its form is the product of a first reaction on the clean face: scission of its N–H bond at the face's O. Our rule on r²SCAN+rVV10's rates picked it as the likeliest to last, of the forms that were calculated. The hydrogen that it leaves on the face is taken to go as H₂, with no barrier calculated. The fragment may well go on to lose more, which this layer leaves out.", "search": "Molecules were added one at a time, from 789 starts in all, which the potential PET-MAD (PET-MAD-S 1.6, learned from r²SCAN without spin), with D3(BJ) added, relaxed and ranked. The molecules could change their sites, and evenly spaced starts were tried too. The best were also annealed from 450 K with a second learned potential. At each listed coverage DFT took a few steps from the best few of each search, and relaxed the lowest. A lower packing may exist."}, "known_errors": ["This method's transition states missed our check against measurements: r²SCAN+rVV10 put 18 of 19, mostly of small molecules on silicon and metals, lower against the gas than experiments do, and was off by 0.38 eV on average (76% of their mean size, or 3.7 decades in a rate at 250 °C), and rev-vdW-DF2 by 0.30 eV (59%). A second check judged r²SCAN+rVV10's mean errors by pass marks that we fixed beforehand. Its measurements are mostly of small molecules, and its desorptions mostly of weakly bound ones, near 200 K. The 55 free-energy barriers to desorption from metals were 22% off, mostly too high, which passes, but is no better than guessing one value for all (rev-vdW-DF2 was 30% off, mostly too low, and misses). Without Au and Ag r²SCAN+rVV10's error is 32%, which would miss. The 31 on bare oxides and graphite were 18% off, which passes (rev-vdW-DF2 was 29% off, and misses). The 20 prefactors of desorption were 1.5 decades off, mostly too high, which only just passes, but is no better than guessing one value for all. The 16 free-energy barriers to a first reaction on metals were 26% off, mostly too low, which misses (rev-vdW-DF2 was 26% off, mostly too low, and misses). The 14 free-energy barriers to a layer's decomposition on metals were 51% off, mostly too high, which misses, and is no better than guessing one value for all (rev-vdW-DF2 was 50% off, and misses). The worst was four times too high, in a perfect layer that left its fragments no free site, and 3 more layers gave no value. The 10 chances that a precursor reacts at a collision were 4.2 decades off, too high in 8, which misses, and is no better than guessing one value for all (rev-vdW-DF2 was 4.0 decades off, too high in 8, and misses). About half of those references are our estimates from the dose that saturates a face, whereas the calculation is for its best site. The 12 chances that H₂ or CH₄ reacts at a collision with a metal were 1.6 decades off, too high in 12, which passes (rev-vdW-DF2 was 1.0 decades off, too high in 10, and passes). The 43 full layers' densities were 27% off, which misses. On metals the outcome was right for 42 of 43 molecules that react on heating, and 18 of 27 that leave whole, which misses. Another 5 of its slowest cases hadn't ended. No rate was checked for a precursor of Mo, Ru or Hf, on a native oxide, or for any precursor on a layer.", "Of 30 random early layers that were searched again, twice as hard and from another seed, 28 (nine on conductors) were compared in r²SCAN+rVV10, as the other two had since been given another form. The full layer's count changed in 10 (36%), by one molecule in seven and by two in three, so its density is rough. At the same coverage the mean energy of adding moved by 0.05 eV on average (4% of its mean size), either way. The first molecule's moved by over 0.1 eV in five, and by 0.69 eV (32%) at most.", "Every molecule takes one form, that of the first on the clean face, and counts only if it lies about as close to the face as that. Later reactions, such as further bonds to the face or cross-links, are left out, as are the barriers to adding each molecule. The cell holds a whole number of molecules, so the density comes in steps of 0.57 per nm². A real layer has disorder and gaps that so small a cell can't show.", "Energies are electronic ones, extrapolated to no smearing, with no zero-point, thermal or entropy terms and no spin–orbit coupling. They hold for this slab and coverage, and the slab's size wasn't varied for this case.", "These are calculated steps on ideal slabs, and no forecast of whether or where a film grows, even where the methods agree. A rule that we built on such steps called 22 of 50 published cases of selective deposition rightly (44%), where always saying “no selectivity” gets 25."], "coverages": {"about": "An energy of adding is the equation's, for each molecule that was added since the row before, and is negative where that is favourable. Heights are those of each molecule's top atom above the clean face's four highest heavy atoms. The hidden share and the widest opening (a circle's diameter) are of the molecules' van der Waals spheres, seen from straight above. The spacing is the mean distance to the nearest molecule's foot. Charges are Bader's, for each molecule's largest fragment. All but the energies are r²SCAN+rVV10's.", "in_order": [{"molecules": 0, "per_nm2": 0.0, "dipole_e_Å": -0.14, "work_function_eV": 5.29}, {"molecules": 1, "per_nm2": 0.6, "energy_of_adding_eV": {"r²SCAN+rVV10": -1.16, "rev-vdW-DF2": -0.96, "optB88-vdW": -0.98, "RPBE": 0.44}, "bonds_to_the_face": {"N–Ru": {"for_each_molecule": 2.0, "mean_Å": 2.13}, "C–Ru": {"for_each_molecule": 1.0, "mean_Å": 2.48}}, "heights_Å": [4.3], "spacing_Å": 14.3, "hidden_share": 0.17, "widest_opening_Å": 10.2, "charge_e": -0.23, "dipole_e_Å": 0.47, "work_function_eV": 4.65}, {"molecules": 2, "per_nm2": 1.1, "bonds_to_the_face": {"N–Ru": {"for_each_molecule": 2.0, "mean_Å": 2.13}, "C–Ru": {"for_each_molecule": 1.0, "mean_Å": 2.49}}, "heights_Å": [4.3, 4.4], "spacing_Å": 5.4, "hidden_share": 0.32, "widest_opening_Å": 8.5, "charge_e": -0.27, "dipole_e_Å": 0.88, "work_function_eV": 4.23}, {"molecules": 3, "per_nm2": 1.7, "bonds_to_the_face": {"N–Ru": {"for_each_molecule": 2.0, "mean_Å": 2.13}, "C–Ru": {"for_each_molecule": 1.0, "mean_Å": 2.51}}, "heights_Å": [4.3, 4.5, 4.5], "spacing_Å": 5.4, "hidden_share": 0.48, "widest_opening_Å": 6.9, "charge_e": -0.29, "dipole_e_Å": 1.18, "work_function_eV": 3.92}, {"molecules": 4, "per_nm2": 2.3, "bonds_to_the_face": {"N–Ru": {"for_each_molecule": 2.0, "mean_Å": 2.14}, "C–Ru": {"for_each_molecule": 1.0, "mean_Å": 2.51}}, "heights_Å": [4.4, 4.5, 4.5, 4.5], "spacing_Å": 4.9, "hidden_share": 0.62, "widest_opening_Å": 5.9, "charge_e": -0.32, "dipole_e_Å": 1.39, "work_function_eV": 3.69}, {"molecules": 5, "per_nm2": 2.8, "bonds_to_the_face": {"N–Ru": {"for_each_molecule": 2.0, "mean_Å": 2.14}, "C–Ru": {"for_each_molecule": 1.0, "mean_Å": 2.52}}, "heights_Å": [4.4, 4.5, 4.5, 4.6, 4.6], "spacing_Å": 4.7, "hidden_share": 0.75, "widest_opening_Å": 4.0, "charge_e": -0.33, "dipole_e_Å": 1.54, "work_function_eV": 3.53}, {"molecules": 6, "per_nm2": 3.4, "bonds_to_the_face": {"N–Ru": {"for_each_molecule": 2.0, "mean_Å": 2.12}, "C–Ru": {"for_each_molecule": 0.5, "mean_Å": 2.5}}, "formulas_after_protons_moved": {"C₆H₆N": 4, "C₆H₅N": 1, "C₆H₇N": 1}, "heights_Å": [4.4, 4.5, 4.6, 4.8, 5.3, 5.5], "spacing_Å": 4.3, "hidden_share": 0.83, "widest_opening_Å": 4.4, "charge_e": -0.32, "dipole_e_Å": 1.59, "work_function_eV": 3.48}, {"molecules": 7, "per_nm2": 4.0, "is": "the full layer", "bonds_to_the_face": {"N–Ru": {"for_each_molecule": 2.0, "mean_Å": 2.13}, "C–Ru": {"for_each_molecule": 0.6, "mean_Å": 2.5}}, "formulas_after_protons_moved": {"C₆H₆N": 5, "C₆H₅N": 1, "C₆H₇N": 1}, "heights_Å": [4.4, 4.6, 4.6, 4.8, 4.9, 5.5, 5.5], "spacing_Å": 4.1, "hidden_share": 0.94, "widest_opening_Å": 1.1, "charge_e": -0.33, "dipole_e_Å": 1.7, "work_function_eV": 3.37}, {"molecules": 8, "per_nm2": 4.5, "is": "one more than the full layer", "bonds_to_the_face": {"N–Ru": {"for_each_molecule": 1.9, "mean_Å": 2.14}, "C–Ru": {"for_each_molecule": 0.6, "mean_Å": 2.5}}, "hydrogen_bonds": {"its N–H to the face's O": {"for_each_molecule": 0.1, "mean_Å": 2.07}}, "heights_Å": [4.5, 4.7, 4.7, 4.8, 4.9, 5.0, 5.6, 5.8], "spacing_Å": 4.1, "hidden_share": 0.98, "widest_opening_Å": 0.9, "charge_e": -0.35, "dipole_e_Å": 1.62, "work_function_eV": 3.43}]}, "full_layer": {"criterion": "By our own criterion the layer is full once further molecules would each gain over 0.6 eV less than the first, on average. That is, roughly and within bounds of our own, how much more weakly a molecule could bind and still be taken up and stay at 200 °C.", "molecules": 7, "per_nm2": 4.0, "count_by_each_method_among_the_listed_coverages": {"r²SCAN+rVV10": 7, "rev-vdW-DF2": 7, "optB88-vdW": 7, "RPBE": 6}}, "values": [{"quantity": "the energy of adding the first molecule", "eV": {"r²SCAN+rVV10": -1.16, "rev-vdW-DF2": -0.96, "optB88-vdW": -0.98, "RPBE": 0.44}, "agreement": "The slab's 3 methods with dispersion agree on the sign, and span 0.20 eV, or 17% of r²SCAN+rVV10's value. RPBE, without dispersion, has the opposite sign to r²SCAN+rVV10."}, {"quantity": "the mean energy of adding a molecule, up to the full layer", "eV": {"r²SCAN+rVV10": -1.17, "rev-vdW-DF2": -0.98, "optB88-vdW": -1.07, "RPBE": 0.66}, "agreement": "The slab's 3 methods with dispersion agree on the sign, and span 0.19 eV, or 16% of r²SCAN+rVV10's value. RPBE, without dispersion, has the opposite sign to r²SCAN+rVV10."}], "notes": ["On a 3×3 mesh of k-points, r²SCAN+rVV10 moves the first molecule's energy by +0.00 eV (0%).", "On a 3×3 mesh of k-points, r²SCAN+rVV10 moves the full layer's mean energy by +0.00 eV (0%)."], "structure": {"about": "The full layer as r²SCAN+rVV10 relaxed it, in Å, without the hydrogens on carbon. The vacuum lies along +z.", "cell_in_the_plane": [[14.27, 0.0], [-7.14, 12.36]], "molecules": ["N -1.21 7.60 14.13; C -1.34 8.59 15.11; C -0.72 8.44 16.36; C -0.80 9.46 17.30; C -1.49 10.63 17.02; C -2.11 10.79 15.79; C -2.03 9.77 14.84; H -0.98 6.71 14.58", "N 12.01 2.31 14.15; C 11.84 3.30 15.11; C 12.31 3.13 16.41; C 12.20 4.16 17.34; C 11.66 5.39 16.98; C 11.17 5.57 15.69; C 11.24 4.53 14.76; H 12.29 1.44 14.60", "N 2.68 3.01 14.16; C 2.21 2.07 15.08; C 2.92 1.83 16.27; C 2.49 0.86 17.15; C 1.34 0.10 16.89; C 0.63 0.34 15.72; C 1.07 1.31 14.82; H 3.30 3.67 14.63", "N 3.53 10.40 13.69; C 3.47 10.44 15.08; C 4.07 9.43 15.84; C 4.00 9.45 17.22; C 3.33 10.48 17.87; C 2.74 11.49 17.12; C 2.80 11.48 15.74; H 1.13 7.28 14.70", "N -5.45 10.16 14.14; C -5.88 9.23 15.09; C -5.19 9.08 16.30; C -5.54 8.08 17.19; C -6.58 7.19 16.89; C -7.28 7.35 15.71; C -6.95 8.37 14.81; H -4.87 10.86 14.59", "N 7.80 4.87 14.13; C 7.42 3.91 15.07; C 8.17 3.73 16.23; C 7.96 2.63 17.04; C 7.00 1.68 16.70; C 6.20 1.88 15.58; C 6.39 3.00 14.78; H 8.38 5.58 14.58", "N 2.03 6.80 14.62; C 2.24 5.94 15.75; C 3.50 5.89 16.33; C 3.71 5.16 17.49; C 2.65 4.47 18.07; C 1.41 4.48 17.46; C 1.19 5.20 16.29; H 2.73 7.55 14.64"], "atoms_of_the_face_that_they_are_bonded_to": "Ru 8.63 3.93 12.38; Ru -4.62 9.22 12.39; Ru 3.55 2.14 12.41; Ru -0.06 8.16 12.39; Ru -1.10 2.87 12.41; Ru 5.05 9.98 12.42; Ru 2.61 9.12 12.40; Ru 6.71 5.58 12.46; Ru 7.75 10.87 12.44; Ru -2.44 7.34 12.42; Ru 1.64 3.80 12.46; Ru 10.80 2.02 12.42; Ru -2.02 10.03 12.29; Ru 2.06 6.49 12.34; Ru 6.14 2.93 12.30; Ru 7.12 8.24 12.31; Ru 11.23 4.72 12.30; Ru 1.02 1.16 12.30; Ru 3.06 11.75 12.29"}, "run_times": ["search for a layer's packing with the learned potential PET-MAD and D3(BJ), 9 runs (132 to 236 atoms): 406 to 2,021 s each on 32 vCPUs (AMD EPYC).", "r²SCAN+rVV10 relaxation, with the learned potential PET-MAD choosing the steps, 3 runs (119 to 197 atoms): 103 to 728 s each on 16 vCPUs (AMD EPYC, Intel Xeon).", "r²SCAN+rVV10 single point, with a search for lower electronic states, 8 runs (119 to 197 atoms): 2,528 to 6,175 s each on 16 vCPUs (AMD EPYC, Intel Xeon).", "anneals by molecular dynamics, and relaxations with a learned potential, and not DFT, 8 runs (132 to 223 atoms): 121 to 152 s each on one shared H100.", "r²SCAN+rVV10 start of a relaxation, with the learned potential PET-MAD choosing the steps, 40 runs (132 to 223 atoms): 218 to 1,436 s each on 16 vCPUs (AMD EPYC, Intel Xeon).", "a run of the DFT code that needed more memory, 3 runs (132 to 223 atoms): 1,128 to 3,022 s each on 16 vCPUs (AMD EPYC, Intel Xeon).", "r²SCAN+rVV10 single point, with a search for lower electronic states, 6 runs (119 to 223 atoms): 1,247 to 3,964 s each on 32 vCPUs (AMD EPYC, Intel Xeon).", "r²SCAN+rVV10 relaxation of a molecule in the DFT code, with the learned potential PET-MAD choosing the steps, 2 runs (2 to 14 atoms): 11 to 20 s each on 8 vCPUs (AMD EPYC).", "r²SCAN+rVV10 single point of a molecule in the DFT code, with a search for lower electronic states, 2 runs (2 to 14 atoms): 20 to 36 s each on 8 vCPUs (AMD EPYC).", "search for a layer's weakest molecule with the learned potential PET-MAD and D3(BJ) (210 atoms): 103 s on 16 vCPUs (Intel Xeon).", "rev-vdW-DF2 single point, with a search for lower electronic states, 9 runs (119 to 223 atoms): 1,227 to 4,892 s each on 16 vCPUs (AMD EPYC, Intel Xeon).", "optB88-vdW single point, with a search for lower electronic states, 9 runs (119 to 223 atoms): 1,118 to 4,600 s each on 16 vCPUs (AMD EPYC, Intel Xeon).", "RPBE single point, with a search for lower electronic states, 9 runs (119 to 223 atoms): 1,392 to 3,719 s each on 16 vCPUs (AMD EPYC, Intel Xeon).", "rev-vdW-DF2 single point of a molecule in the DFT code, with a search for lower electronic states, 2 runs (2 to 14 atoms): 18 to 19 s each on 8 vCPUs (AMD EPYC).", "optB88-vdW single point of a molecule in the DFT code, with a search for lower electronic states, 2 runs (2 to 14 atoms): 16 to 20 s each on 8 vCPUs (AMD EPYC).", "RPBE single point of a molecule in the DFT code, with a search for lower electronic states, 2 runs (2 to 14 atoms): 9 to 21 s each on 8 vCPUs (AMD EPYC, Intel Xeon)."]}